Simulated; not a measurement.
{"formula": "C13H12Cl2N4OPb", "space_group": "P-1", "property": "Bader charges", "method": {"name": "r²SCAN+rVV10, with Bader's analysis of the density", "program": "our DFT code", "known_error": "In our tests on over 100 crystals, our DFT code's and VASP's mean charges of an element differed by 0.01 e in the median, and by about 0.3 e at most, in perchlorates, where our DFT code's match a calculation with all the electrons."}, "notes": ["Sites are numbered by element in the order of the structure's list, and are given only where an element's atoms differ by 0.05 e or more.", "A Bader charge is not an oxidation state: in a salt it's usually smaller, and in an alloy it also counts how the atoms share the space.", "Our own script averages the atoms' charges, and gives any maximum of the density on a bond between two like atoms of a non-metal or metalloid to those atoms.", "The values leave out spin–orbit coupling.", "The remaining notes are on the crystal's structure and ground state.", "The gap in r²SCAN+rVV10 is typically 20 to 30% too narrow, by our tests."], "structure": {"cell": {"a": 7.893, "b": 8.552, "c": 10.853, "alpha": 101.6, "beta": 92.59, "gamma": 94.77}, "sites": [["Pb", "2i", 0.1238, 0.1587, 0.163], ["C", "2i", 0.0049, 0.7823, 0.436], ["C", "2i", 0.0629, 0.8537, 0.3387], ["C", "2i", 0.1192, 0.6955, 0.5031], ["C", "2i", 0.123, 0.5363, 0.7743], ["C", "2i", 0.1632, 0.1991, 0.5324], ["C", "2i", 0.1767, 0.3738, 0.9305], ["C", "2i", 0.1942, 0.0479, 0.6935], ["C", "2i", 0.2437, 0.4513, 0.8396], ["C", "2i", 0.2634, 0.1139, 0.5979], ["C", "2i", 0.2755, 0.6388, 0.4425], ["C", "2i", 0.4134, 0.4344, 0.8124], ["C", "2i", 0.4286, 0.2673, 0.9639], ["C", "2i", 0.4936, 0.6593, 0.1247], ["O", "2i", 0.0274, 0.461, 0.1986], ["N", "2i", 0.0335, 0.0635, 0.7237], ["N", "2i", 0.0735, 0.6736, 0.6118], ["N", "2i", 0.183, 0.5999, 0.6779], ["N", "2i", 0.2669, 0.2852, 0.9914], ["H", "2i", 0.0448, 0.3815, 0.9525], ["H", "2i", 0.1931, 0.8474, 0.311], ["H", "2i", 0.2152, 0.2511, 0.4574], ["H", "2i", 0.2499, 0.6051, 0.3407], ["H", "2i", 0.2691, 0.9808, 0.7473], ["H", "2i", 0.3114, 0.6275, 0.6738], ["H", "2i", 0.3144, 0.5342, 0.4757], ["H", "2i", 0.3825, 0.7319, 0.4651], ["H", "2i", 0.3613, 0.6753, 0.1417], ["H", "2i", 0.3939, 0.0972, 0.5752], ["H", "2i", 0.4737, 0.4939, 0.7442], ["H", "2i", 0.4974, 0.1931, 0.015], ["Cl", "2i", 0.187, 0.8778, -0.004], ["Cl", "2i", 0.4519, 0.1969, 0.2926]], "relaxed_in": "r²SCAN+rVV10", "starting_structure": "a measured one from the Crystallography Open Database"}, "values": {"mean_charges_e": {"Pb": 1.37, "C": 0.33, "O": -1.24, "N": -1.09, "H": 0.12, "Cl": -0.72}, "charges_of_unlike_sites_e": {"C1": -0.01, "C2": 0.56, "C3": 0.69, "C4": 1.5, "C5": -0.04, "C6": 0.58, "C7": 0.54, "C8": -0.01, "C9": -0.02, "C10": -0.05, "C11": -0.04, "C12": 0.54, "C13": -0.01, "N1": -1.33, "N2": -0.8, "N3": -0.89, "N4": -1.34, "H1": 0.12, "H2": 0.07, "H3": 0.11, "H4": 0.07, "H5": 0.11, "H6": 0.48, "H7": 0.04, "H8": 0.06, "H9": 0.09, "H10": 0.07, "H11": 0.09, "H12": 0.13, "Cl1": -0.69, "Cl2": -0.74}, "mean_basin_volumes_Å3": {"Pb": 23.0, "C": 9.3, "O": 16.1, "N": 13.2, "H": 6.1, "Cl": 34.5}}, "ground_state": {"method": "r²SCAN+rVV10", "program": "our DFT code", "energy_above_hull_meV_per_atom": 222, "magnetic_order": "none"}, "run_times": {"this_property": ["Our DFT code, r²SCAN+rVV10 single point with Bader charges (66 atoms, 60 k-points): 41 s on 16 vCPUs (AMD EPYC)."]}}